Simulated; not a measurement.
{"formula": "Y8SiSe4S3", "space_group": "R-3m", "property": "electric field gradients and quadrupole couplings", "method": {"name": "r²SCAN", "program": "dft", "known_error": "In our tests on 74 crystals, 83 quadrupole couplings of various elements lay typically 10% from the measured ones, and within 25% four times in five, though small ones can be far off."}, "notes": ["The gradients are for atoms at rest. Vzz is the tensor's principal value of largest size. A coupling is the size of eQVzz/h, for the isotope's tabulated quadrupole moment Q (Stone, IAEA, INDC(NDS)-0833, 2021). A site's number counts its element's sites in the structure's order."], "caution": "Some of these results are doubtful; see the notes after them.", "values": {"sites": {"Y1": {"Vzz_1e21_V_per_m2": -0.21, "asymmetry": 0.0}, "Y2": {"Vzz_1e21_V_per_m2": -4.37, "asymmetry": 0.05}, "Si": {"Vzz_1e21_V_per_m2": -0.05, "asymmetry": 0.0}, "Se1": {"Vzz_1e21_V_per_m2": 1.88, "asymmetry": 0.0}, "Se2": {"Vzz_1e21_V_per_m2": -2.23, "asymmetry": 0.93}, "S": {"Vzz_1e21_V_per_m2": -0.91, "asymmetry": 0.35, "Vzz_axis": "at right angles to c", "isotope": "33S", "quadrupole_coupling_size_MHz": 1.53, "highest_NQR_line_MHz": 0.779}}}, "structure": {"cell": {"a": 8.004, "c": 19.969}, "sites": [["Y", "6c", 0, 0, 0.2576], ["Y", "18h", 0.1656, 0.8344, 0.0766], ["Si", "3a", 0, 0, 0], ["Se", "3b", 0, 0, 0.5], ["Se", "9d", 0.5, 0, 0.5], ["S", "9e", 0.5, 0, 0]], "relaxed_in": "r²SCAN", "starting_structure": "a calculated one from the Alexandria database"}, "ground_state": {"method": "r²SCAN", "program": "dft", "energy_above_hull_meV_per_atom": 3, "magnetic_order": "none"}, "notes_on_the_results": {"notes": ["At S, a coarser mesh of k-points changes the gradient by 5%.", "By Löwdin's projections, S's p orbital along the axis of Vzz holds 1.57 electrons, and the two across it 1.57 each on average. These counts move charge from anions to cations, so they compare only between sites with like neighbours, and to about 0.03 electron. In our tests an imbalance of under 0.2 electron followed the gradient poorly.", "At Y1, Y2, Si, Se1 and Se2, a coarser mesh of k-points may change the gradient by up to a quarter, or by 0.04 × 10²¹ V/m² where it is small.", "Where the asymmetry is near 1, Vzz's sign and axis say little."]}, "run_times": {"this_property": ["r²SCAN single point with electric field gradients (16 atoms, 8×8×8 k-mesh): 15 s on 16 vCPUs (AMD EPYC).", "r²SCAN single point with electric field gradients (16 atoms, 6×6×6 k-mesh): 31 s on 4 vCPUs (AMD EPYC).", "r²SCAN single point (16 atoms, 700 k-points): 25 s on 16 vCPUs (AMD EPYC).", "Together these used 13 vCPU-minutes."]}}